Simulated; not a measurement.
{"formula": "MgCrCl4", "space_group": "C2/c", "property": "orbital make-up of the electronic states", "method": {"name": "r²SCAN+U+rVV10 (U = 1 eV on Cr), with Löwdin's projections of the states", "program": "our DFT code", "known_error": "In our tests on eleven compounds of Cr to Ni, VASP's U, which acts on other orbitals than our DFT code's, gave the d states 1 to 9 points more of the valence edge, in one made the lowest empty state another band's, and moved the d states' centre up by up to 0.4 eV and the anion's p down by up to 0.6 in the five where those were compared, while another choice of orbitals often changes a share by 10 to 60% of itself."}, "notes": ["Our DFT code projects the states on free atoms' orbitals, made orthogonal by Löwdin's method, and our own script averages over energy, so counts and shares are approximate.", "A shell's centre is the mean energy of the middle 80% of its filled states, over all its element's atoms, and its marks are the means around their 10% and 90% points. Its count includes its share of the bonds, so a formally empty shell has one too.", "Energies are from the valence-band top, and states are counted down to −17 eV. A shell may have gaps between its marks, so its centre is a mean and needn't be a level. Weight in a distant band can pull a mark far out, and the centre too.", "The U lowers the filled states of the shell that it acts on and raises the empty ones, so these figures depend on its size.", "The shares of the highest filled and the lowest empty state are means over any states that are degenerate with them. Those within 0.3 eV can differ, since a flatter band nearby can outweigh that state.", "The rest of the states lies in shells that aren't named, such as most elements' outer s, or in no orbital, as between the atoms. Most metals' empty p shells aren't projected on, so their neighbours' counts and shares take in part of that weight.", "The remaining notes are on the crystal's structure and ground state.", "In our tests on five chlorides and bromides, the gap in r²SCAN with a U was up to 1.5 eV too narrow.", "r²SCAN+U+rVV10 can choose the wrong magnetic order, or give one to a crystal that really has none."], "caution": "The crystal's structure or ground state is in some doubt; see the notes after the results.", "values": {"filled_shells": {"Cr 3d": {"electrons_per_atom": 4.6, "centre_eV": -2.0, "lower_mark_eV": -4.9, "upper_mark_eV": -0.3}, "Cl 3p": {"electrons_per_atom": 5.6, "centre_eV": -4.02, "lower_mark_eV": -5.4, "upper_mark_eV": -2.8}}, "shares_within_0.3_eV_of_the_valence_band_top_percent": {"Cr 3d": 70, "Cl 3p": 26, "the rest": 4}, "shares_within_0.3_eV_of_the_conduction_band_bottom_percent": {"Cr 3d": 70, "Cl 3p": 24, "the rest": 5}, "shares_of_the_highest_filled_state_percent": {"Cr 3d": 68, "Cl 3p": 28, "the rest": 4}, "shares_of_the_lowest_empty_state_percent": {"Cr 3d": 72, "Cl 3p": 22, "the rest": 6}}, "structure": {"cell": {"a": 15.53, "b": 3.685, "c": 12.487, "beta": 131.54}, "sites": [["Mg", "4e", 0, 0.4595, 0.25], ["Cr", "4a", 0, 0, 0], ["Cl", "8f", 0.1153, 0.0394, 0.9324], ["Cl", "8f", 0.1213, 0.4291, 0.189]], "relaxed_in": "r²SCAN+U+rVV10 (U = 1 eV on Cr)", "starting_structure": "a calculated one from the Alexandria database"}, "ground_state": {"method": "r²SCAN+U+rVV10", "program": "our DFT code", "energy_above_hull_meV_per_atom": 9, "magnetic_order": "antiferromagnetic"}, "notes_on_the_results": {"notes": ["The remaining notes are on the crystal's structure and ground state.", "The electrons with a U may settle in several states, and this is the lowest that a search found in this cell."]}, "run_times": {"this_property": ["Our DFT code, r²SCAN+U+rVV10 single point with density of states (24 atoms, 48 k-points, 336-point k-mesh for the density of states, spin-polarised): 3.5 min on 16 vCPUs (Intel Xeon)."]}}